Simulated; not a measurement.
{"reaction": "[Ru(C₂H₃N₃)(H₂O)₅]³⁺ + C₂H₃N₃ ⇌ [Ru(C₂H₃N₃)₂(H₂O)₄]³⁺ + H₂O", "what": "Binding of C₂H₃N₃, to give Ru(III) with 2 × 1,2,4-triazole, at a net charge of +3", "ligand": {"name": "1,2,4-triazole", "as_a_neutral_molecule": "C₂H₃N₃", "SMILES_without_its_movable_protons,_and_with_its_donors_numbered": "c1[n:3]c[n-:1][n:2]1"}, "about": "An equilibrium in water at 25 °C and infinite dilution, of the sort that decides what wet etches, cleans and polishes dissolve and keep in solution. A complex here has one central atom, and is given in its lowest form found, with whatever number of bound waters that has. Ions and ligands are crossed to fill series, so many of these species would really precipitate, polymerise or react further, or form too slowly to be seen, and none of that is considered.", "series": ["Binding of C₂H₃N₃, to give M(III) with 2 × 1,2,4-triazole, at a net charge of +3", "Binding of L, with a charge of 0, to give Ru(III) with 2 × L, at a net charge of +3", "Binding of C₂H₃N₃, to give Ru(III) with n × 1,2,4-triazole, at a net charge of +3"], "method": {"solvent": "There are two models of the water, both inside a continuum. The fuller one gives each solute 12 explicit outer waters, beyond any that are bound to its centre. The other has no outer waters. The continuum has no hydrogen bonds, and hydrates small or highly charged ions too weakly, so without outer waters a reaction that neutralises charge is often too favourable by many powers of ten.", "structures": "The learned potential OrbMol-v2, with a cheap continuum and corrections from DFT, searched the number of bound waters, the donors, the protons' places, the shape and the conformation. The lowest forms were then relaxed in B3LYP-D4 by PySCF, in C-PCM water with SMD's radii, with def2-SVP on H to F, def2-TZVP on heavier atoms (less the main groups' f functions), and diffuse functions on N, chalcogens and halogens. They were ranked by their free energy in ωB97M-V, the main method, less 8 kJ/mol for each bound water, which is our estimate of its gain from outer waters. The lowest was given outer waters, as were any close second and any likely form with one or two more bound waters, which may last only among outer ones. The lowest of those was then taken, by that method and the potential's vibrations, or by DFT's own where those were in doubt. It's used in every method. The model with no outer waters uses the form from which that cluster was begun, which needn't be its own lowest. Except under its clusters, a species is described below as it is with no outer waters.", "outer_waters": "The learned potential searched about 250 arrangements of the outer waters on that form, and B3LYP-D4 relaxed the whole of the likeliest cluster in which the solute keeps its protons and ligands. Its vibrations are from one-sided differences of DFT's forces, less the potential's estimate of their anharmonic error. A solute X has the chemical potential of X(H₂O)₁₂, less that of (H₂O)₁₂ at a twelfth of the liquid's concentration. One minimum so stands for the liquid's many arrangements. Bound waters may come off as it relaxes, which leaves more than 12 outer ones, and those further ones are subtracted at water's own chemical potential. The solute's conformation isn't searched again among the waters, so it may keep an inner hydrogen bond that they would really open. A free ligand, or an ion with only water's ligands, usually has the mean of two or three independent searches. Any CCSD(T) value with outer waters is ωB97M-V's, plus what CCSD(T) changes in the reaction without them, in which each proton is for this counted as H₃O⁺ less H₂O. There is none if a species has another form among the waters.", "free_energies": "All methods share the terms for nuclear motion: a rigid rotor with B3LYP-D4's unscaled harmonic vibrations, from differences of its forces, with Grimme's free-rotor entropy for modes under about 100 cm⁻¹. Small imaginary wavenumbers, which waters' nearly free turns often give, count as real. The terms include the spin's multiplicity and the symmetry number, which for a complex and its clusters is that of its donors on the nearest ideal polyhedron, halved if it's chiral and its ligand isn't. A linear complex has the whole molecule's, if that is larger. Other forms, conformers and orbital degeneracy aren't counted. Solutes are at 1 mol/L, and water is the pure liquid.", "energies": "Final energies are single points by PySCF, in the def2-TZVPD basis with density fitting, in SMD's continuum of water at 25 °C, with SMD18's radii for Br and I and at least 2 Å for each metal. Elements past Kr have def2's scalar-relativistic core potentials, and there is no other relativity, no spin–orbit coupling and no counterpoise correction. The second continuum is C-PCM, with 1.2 times the van der Waals radii (1.32 Å for H, and at least 2.4 Å for metals) and no surface tensions. The values in a vacuum are on the same structures. There most ions with two or more negative charges don't bind their last electrons, which only the basis holds in. Open shells are unrestricted. Several fillings of the centre's open shell were tried where its levels lie close.", "water": "With outer waters, a water molecule's chemical potential is the step from (H₂O)₁₂ to (H₂O)₁₃, by the means of about 16 searches of each. Without them, it's that of one molecule in the continuum, at 55.34 mol/L.", "properties": "Charges, spins and Wiberg's bond orders are of ωB97M-V's orbitals in SMD, in intrinsic atomic orbitals that are built on the free atoms' Hartree–Fock orbitals. The frontier levels are that calculation's too, where the lowest empty one is often a diffuse state, and the dipole is about the centre of mass.", "tests": "Of 464 species that were searched again with twice the starts, 13 came out over 14 kJ/mol lower with outer waters, which is 2.5 powers of ten in a constant, and 13 as much higher. The largest fall was 25 kJ/mol. Of 925 searches of outer waters on ions that had several, 1 ended over 25 kJ/mol above their middle one, or the lower of two. Such a stray is left out, but wouldn't be noticed in a complex with a ligand, which nearly always has only one. In 189 reactions with no outer waters, ωB97M-V/def2-QZVPPD was 2.9 kJ/mol from the main method on average (4.2% of their free energies' mean size). In 189 reactions with no outer waters, ωB97M-V by Psi4 was 0.9 kJ/mol from the main method on average (1.3% of their free energies' mean size).", "runs": "The runs below include those on rival forms, whose warnings needn't apply to the forms that are used."}, "results": [{"model": "with 12 outer waters", "equation": "[Ru(C₂H₃N₃)(H₂O)₅]³⁺ + C₂H₃N₃ ⇌ [Ru(C₂H₃N₃)₂(H₂O)₄]³⁺ + H₂O", "known_error": "Against 553 binding constants that were measured, or follow from measured constants, ωB97M-V's values with 12 outer waters were 2.5 powers of ten off on average (50% of their mean size), with a mean error of +1.8. The other methods' average misses were: PBE0-D3(BJ) 3.3, r²SCAN-D4 2.9, CCSD(T) 2.5 (on 131). Between like-charged cases that differ only in the ion or the ligand, the 2741 changes were off by 67% of their measured mean size, and 92% of the 1754 of a power of ten or more had the right sign. Within one oxidation state, the 2708 changes were off by 67% of their measured mean size, and 92% of the 1736 of a power of ten or more had the right sign. The check of ωB97M-V, whose marks were 2 powers of ten, 50% and 85%, was missed. For the 270 with a ligand that we class, like this one, as binding by one donor, the mean error was +0.3, with a standard deviation of 1.9. Too few have this case's charges or this ion or this ligand to give an error for those.", "scatter": "Independent searches of one solute's outer waters scatter by about 6 kJ/mol, which here is a standard deviation of about 1.5 in the value.", "log₁₀ K of binding": {"ωB97M-V": 6.2, "PBE0-D3(BJ)": 6.6, "r²SCAN-D4": 6.5}, "agreement": "The 3 methods agree in sign, and span 0.4, or 6% of ωB97M-V's value. They share the structures and the model of the water, whose errors aren't in that spread."}, {"model": "with no outer waters", "equation": "[Ru(C₂H₃N₃)(H₂O)₅]³⁺ + C₂H₃N₃ ⇌ [Ru(C₂H₃N₃)₂(H₂O)₄]³⁺ + H₂O", "known_error": "Against 553 binding constants that were measured, or follow from measured constants, ωB97M-V's values with no outer waters were 9.3 powers of ten off on average (185% of their mean size), with a mean error of +9.3. The other methods' average misses were: PBE0-D3(BJ) 10.0, r²SCAN-D4 10.1, LC-ωPBE-D3(BJ) 10.4, CCSD(T) 9.1 (on 188). Between like-charged cases that differ only in the ion or the ligand, the 2741 changes were off by 121% of their measured mean size, and 93% of the 1754 of a power of ten or more had the right sign. Within one oxidation state, the 2708 changes were off by 120% of their measured mean size, and 93% of the 1736 of a power of ten or more had the right sign. The check of ωB97M-V, whose marks were 2 powers of ten, 50% and 85%, was missed. For the 270 with a ligand that we class, like this one, as binding by one donor, the mean error was +6.9, with a standard deviation of 5.1. Too few have this case's charges or this ion or this ligand to give an error for those.", "log₁₀ K of binding": {"ωB97M-V": 8.3, "PBE0-D3(BJ)": 9.1, "r²SCAN-D4": 8.8, "LC-ωPBE-D3(BJ)": 9.0}, "agreement": "The 4 methods agree in sign, and span 0.8, or 10% of ωB97M-V's value. They share the structures and the model of the water, whose errors aren't in that spread.", "in_another_continuum": {"ωB97M-V in C-PCM": 12.3}}], "free_energy's_parts_kJ_per_mol": {"ωB97M-V energy in a vacuum": -250.3, "ωB97M-V SMD solvation": 187.6, "B3LYP-D4 nuclear motion, with spin and symmetry": 15.2, "total with no outer waters": -47.5, "ωB97M-V change to the model with outer waters": 12.0, "total with 12 outer waters": -35.5}, "species": [{"species": "[Ru(C₂H₃N₃)(H₂O)₅]³⁺", "spin": "doublet", "spins_tried": ["doublet"], "ωB97M-V_⟨S²⟩": 0.753, "coordination_number": 6, "shape": "octahedral", "opposite_each_other": ["H₂O and H₂O", "H₂O and H₂O", "H₂O and ring N (like atom 1) of C₂H₃N₃"], "bonds_to_the_centre": [{"donor": "ring N (like atom 1) of C₂H₃N₃", "B3LYP-D4_lengths_Å": [2.029], "ωB97M-V_bond_orders": [0.49]}, {"donor": "H₂O", "B3LYP-D4_lengths_Å": [2.033, 2.035, 2.037, 2.05, 2.119], "ωB97M-V_bond_orders": [0.41, 0.4, 0.42, 0.38, 0.29]}], "ωB97M-V_charges_e": {"Ru": 1.4, "C₂H₃N₃": 0.39, "H₂O, on average": 0.24}, "ωB97M-V_spin_on_the_centre": 0.93, "the_ligands'_movable_protons_are_on": {"ring N (like atom 3)": 1}, "most_positive_proton": {"on": "O", "ωB97M-V_charge_e": 0.458, "B3LYP-D4_bond_length_Å": 0.975}, "ωB97M-V_levels_eV": {"highest filled": -10.368, "lowest empty": -1.787}, "ωB97M-V_dipole_D": 4.36, "ωB97M-V_SMD_solvation_energy_kJ_per_mol": -1799.4, "B3LYP-D4_zero_point_energy_kJ_per_mol": 504.7, "symmetry_number": 4, "searched": {"relaxations by the learned potential": 704, "constitutions ranked by DFT": 29, "forms that DFT began to relax": 16}, "its_clusters_with_outer_waters": [{"hydrogen_bonds_given_to_the_outer_waters": 10, "hydrogen_bonds_taken_from_them": 1, "ωB97M-V_charge_on_them_e": 0.84, "B3LYP-D4_bonds_to_the_centre_Å": {"ring N (like atom 1) of C₂H₃N₃": [2.009], "H₂O": [2.022, 2.031, 2.081, 2.097, 2.101]}, "ωB97M-V_chemical_potential_less_that_with_no_outer_waters_kJ_per_mol": -81.7}]}, {"species": "C₂H₃N₃", "spin": "singlet", "the_ligands'_movable_protons_are_on": {"ring N (like atom 1)": 1}, "most_positive_proton": {"on": "N", "ωB97M-V_charge_e": 0.378, "B3LYP-D4_bond_length_Å": 1.02}, "ωB97M-V_most_negative_donor's_charge_e": -0.51, "ωB97M-V_levels_eV": {"highest filled": -10.079, "lowest empty": 1.347}, "ωB97M-V_dipole_D": 4.02, "ωB97M-V_SMD_solvation_energy_kJ_per_mol": -46.5, "B3LYP-D4_zero_point_energy_kJ_per_mol": 157.5, "symmetry_number": 1, "searched": {"relaxations by the learned potential": 132, "constitutions ranked by DFT": 2, "forms that DFT began to relax": 2}, "its_clusters_with_outer_waters": [{"hydrogen_bonds_given_to_the_outer_waters": 1, "hydrogen_bonds_taken_from_them": 3, "ωB97M-V_charge_on_them_e": -0.1, "ωB97M-V_chemical_potential_less_that_with_no_outer_waters_kJ_per_mol": 20.5}, {"hydrogen_bonds_given_to_the_outer_waters": 1, "hydrogen_bonds_taken_from_them": 3, "ωB97M-V_charge_on_them_e": -0.1, "ωB97M-V_chemical_potential_less_that_with_no_outer_waters_kJ_per_mol": 21.4}, {"hydrogen_bonds_given_to_the_outer_waters": 1, "hydrogen_bonds_taken_from_them": 2, "ωB97M-V_charge_on_them_e": -0.1, "ωB97M-V_chemical_potential_less_that_with_no_outer_waters_kJ_per_mol": 20.8}]}, {"species": "[Ru(C₂H₃N₃)₂(H₂O)₄]³⁺", "spin": "doublet", "spins_tried": ["doublet"], "ωB97M-V_⟨S²⟩": 0.754, "coordination_number": 6, "shape": "octahedral", "opposite_each_other": ["H₂O and H₂O", "H₂O and ring N (like atom 1) of C₂H₃N₃", "H₂O and ring N (like atom 1) of C₂H₃N₃"], "bonds_to_the_centre": [{"donor": "ring N (like atom 1) of C₂H₃N₃", "B3LYP-D4_lengths_Å": [2.004, 2.004], "ωB97M-V_bond_orders": [0.53, 0.53]}, {"donor": "H₂O", "B3LYP-D4_lengths_Å": [2.075, 2.075, 2.094, 2.095], "ωB97M-V_bond_orders": [0.33, 0.33, 0.34, 0.34]}], "ωB97M-V_charges_e": {"Ru": 1.33, "C₂H₃N₃, on average": 0.42, "H₂O, on average": 0.21}, "ωB97M-V_spin_on_the_centre": 0.92, "the_ligands'_movable_protons_are_on": {"ring N (like atom 3)": 2}, "most_positive_proton": {"on": "O", "ωB97M-V_charge_e": 0.453, "B3LYP-D4_bond_length_Å": 0.973}, "ωB97M-V_levels_eV": {"highest filled": -10.441, "lowest empty": -2.019}, "ωB97M-V_dipole_D": 3.12, "ωB97M-V_SMD_solvation_energy_kJ_per_mol": -1627.5, "B3LYP-D4_zero_point_energy_kJ_per_mol": 599.7, "symmetry_number": 2, "searched": {"relaxations by the learned potential": 1056, "constitutions ranked by DFT": 44, "forms that DFT began to relax": 18}, "B3LYP-D4_harmonic_wavenumbers_cm⁻¹": "39 40 45 90 106 123 127 162 180 184 192 204 212 219 242 273 295 301 311 319 367 372 401 435 458 468 498 629 630 696 700 705 712 722 726 776 790 863 886 891 894 915 918 976 976 998 999 1085 1088 1116 1119 1174 1176 1235 1236 1349 1351 1443 1447 1533 1539 1578 1580 1587 1591 1592 1595 3289 3290 3298 3300 3496 3499 3563 3563 3705 3709 3745 3749 3788 3788", "B3LYP-D4_atoms_Å": "Ru 0.000 0.000 0.000; C 1.367 2.475 2.902; N 0.308 3.251 2.526; C -0.317 2.603 1.531; N 0.344 1.477 1.310; N 1.404 1.391 2.171; H 2.065 2.738 3.694; H -1.205 2.946 1.003; C -3.392 -1.042 1.955; N -2.529 -1.692 2.790; C -1.292 -1.477 2.317; N -1.405 -0.725 1.231; N -2.724 -0.449 1.000; H -4.473 -1.033 2.084; H -0.367 -1.854 2.748; O 1.413 0.807 -1.288; O -0.329 -1.580 -1.304; O -1.539 1.066 -0.938; O 1.525 -1.057 0.972; H 0.039 4.153 2.924; H -2.774 -2.240 3.617; H 2.311 0.431 -1.272; H 1.165 0.936 -2.220; H -0.912 -1.430 -2.070; H 0.442 -2.083 -1.618; H -1.609 0.900 -1.895; H -2.386 0.760 -0.538; H 1.942 -0.435 1.612; H 2.235 -1.359 0.378", "its_clusters_with_outer_waters": [{"hydrogen_bonds_given_to_the_outer_waters": 9, "hydrogen_bonds_taken_from_them": 2, "ωB97M-V_charge_on_them_e": 0.72, "B3LYP-D4_bonds_to_the_centre_Å": {"ring N (like atom 1) of C₂H₃N₃": [2.014, 2.034], "H₂O": [2.036, 2.068, 2.099, 2.118]}, "ωB97M-V_chemical_potential_less_that_with_no_outer_waters_kJ_per_mol": -57.8}], "the_first_cluster's_B3LYP-D4_atoms_Å": "Ru 0.000 0.000 0.000; C 1.550 2.747 2.566; N 0.626 3.577 2.004; C -0.024 2.848 1.085; N 0.486 1.624 1.088; N 1.482 1.556 2.024; H 2.238 3.047 3.352; H -0.831 3.199 0.447; C -3.289 -1.071 2.231; N -2.360 -1.122 3.225; C -1.193 -0.771 2.663; N -1.405 -0.508 1.380; N -2.729 -0.699 1.106; H -4.342 -1.310 2.366; H -0.240 -0.709 3.181; O 1.485 0.459 -1.364; O -0.461 -1.677 -1.059; O -1.330 1.147 -1.151; O 1.452 -1.044 1.134; H 0.454 4.595 2.245; H -2.515 -1.388 4.230; H 2.172 -0.257 -1.417; H 1.132 0.694 -2.268; H -1.061 -1.695 -1.859; H 0.156 -2.461 -1.075; H -0.921 1.302 -2.045; H -2.219 0.718 -1.328; H 1.824 -0.375 1.752; H 2.200 -1.307 0.518; O 0.694 3.719 -4.555; H 1.642 3.929 -4.535; H 0.271 4.465 -4.099; O 0.096 1.307 -3.415; H 0.318 2.176 -3.831; H -0.244 0.719 -4.128; O -2.092 -1.802 -3.135; H -2.323 -2.708 -3.390; H -1.725 -1.373 -3.946; O -0.974 -0.463 -5.249; H -0.336 -0.966 -5.780; H -1.597 -0.087 -5.892; O 5.742 -2.057 -0.856; H 6.160 -1.821 -0.012; H 6.214 -1.527 -1.518; O 1.224 -3.723 -0.931; H 1.027 -4.536 -1.421; H 1.075 -3.925 0.028; O 0.674 -3.689 1.732; H 0.925 -2.741 1.739; H 1.268 -4.113 2.369; O 0.144 6.176 2.583; H 0.159 6.378 3.531; H 0.808 6.785 2.174; O -2.686 -1.809 5.862; H -2.974 -2.726 5.998; H -3.343 -1.272 6.334; O 3.045 -1.653 -0.871; H 2.609 -2.509 -1.076; H 4.023 -1.801 -0.867; O 1.965 7.854 1.400; H 2.782 7.402 1.135; H 1.620 8.235 0.577; O -3.612 -0.146 -1.490; H -3.240 -0.824 -2.095; H -3.450 -0.489 -0.578"}], "run_times": ["a search by a learned potential (OrbMol-v2, with a cheap continuum), with single points by B3LYP-D4 in C-PCM water in PySCF, 4 runs (3 to 24 atoms): 18 to 552 s each on 8 vCPUs (AMD EPYC, Intel Xeon).", "relaxation of the likeliest forms by B3LYP-D4 in C-PCM water, in PySCF, 4 runs (24 to 29 atoms): 1,161 to 2,892 s each on 16 vCPUs (AMD EPYC).", "a search by a learned potential (OrbMol-v2, with a cheap continuum), with single points and forces by B3LYP-D4 in C-PCM water in PySCF, 2 runs (24 atoms): 660 to 1,017 s each on 8 vCPUs (AMD EPYC).", "relaxation of the likeliest forms by B3LYP-D4 in C-PCM water, in PySCF, 2 runs (3 to 8 atoms): 17 to 44 s each on 4 vCPUs (AMD EPYC).", "vibrations by B3LYP-D4 in C-PCM water, in PySCF, 2 runs (3 to 8 atoms): 5 to 62 s each on 4 vCPUs (AMD EPYC).", "def2-TZVPD single points in PySCF, in four functionals in SMD water, and in ωB97M-V also in C-PCM and a vacuum, 5 runs (3 to 24 atoms): 11 to 1,483 s each on 4 vCPUs (AMD EPYC, Intel Xeon).", "vibrations by B3LYP-D4 in C-PCM water, in PySCF (24 atoms): 818 s on 16 vCPUs (Intel Xeon).", "a search of outer waters by a learned potential (OrbMol-v2, with a cheap continuum), 5 runs (44 to 65 atoms): 694 to 1,574 s each on 32 vCPUs (AMD EPYC, Intel Xeon).", "relaxation with outer waters by B3LYP-D4 in C-PCM water, in PySCF, 2 runs (60 to 65 atoms): 1,651 to 2,071 s each on 32 vCPUs (AMD EPYC).", "vibrations with outer waters by B3LYP-D4 in C-PCM water, in PySCF, 13 runs (44 to 65 atoms): 1,163 to 3,901 s each on 32 vCPUs (AMD EPYC, Intel Xeon).", "def2-TZVPD single points in PySCF, in three functionals in SMD water, 2 runs (60 to 65 atoms): 1,820 to 2,011 s each on 32 vCPUs (AMD EPYC, Intel Xeon).", "relaxation with outer waters by B3LYP-D4 in C-PCM water, in PySCF, 3 runs (44 atoms): 395 to 571 s each on 16 vCPUs (AMD EPYC).", "def2-TZVPD single points in PySCF, in three functionals in SMD water, 3 runs (44 atoms): 509 to 604 s each on 16 vCPUs (AMD EPYC).", "a search by a learned potential (OrbMol-v2, with a cheap continuum), with single points by B3LYP-D4 in C-PCM water in PySCF, 2 runs (29 atoms): 744 to 1,057 s each on 16 vCPUs (AMD EPYC).", "a search by a learned potential (OrbMol-v2, with a cheap continuum), with single points and forces by B3LYP-D4 in C-PCM water in PySCF, 2 runs (29 to 32 atoms): 1,339 to 1,556 s each on 16 vCPUs (AMD EPYC).", "def2-TZVPD single points in PySCF, in four functionals in SMD water, and in ωB97M-V also in C-PCM and a vacuum, 3 runs (29 atoms): 1,172 to 1,492 s each on 8 vCPUs (AMD EPYC, Intel Xeon).", "vibrations by B3LYP-D4 in C-PCM water, in PySCF (29 atoms): 1,203 s on 32 vCPUs (AMD EPYC)."]}